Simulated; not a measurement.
{"material": "amorphous SiO₂/largely crystalline HfO₂ with an oxide layer of 75% Li and 25% Eu", "family": "dipole layers between amorphous silica and largely crystalline hafnia", "design": {"dopant": "Li", "codopant": "Eu", "share": 25}, "added_cations_1e14_per_cm2": {"Eu": 1.81, "Li": 5.44}, "method": "Learned potentials made this structure. NEP89 quenched the two films, and PET-MAD relaxed them, and then, with every mass set to 25 u, melted the middle of the stack at 5000 K, held it at 3200 K for 4.5 ps, cooled it to 1400 K in 9 ps and then to 100 K, and relaxed it. r²SCAN in VASP at 420 eV (PAW, Γ point, dipole correction) then relaxed it for up to 12 steps, towards 0.12 eV/Å. Atoms tagged 0 stayed where the potentials put them, and those tagged 2 moved as one body. A threshold shift is the vacuum step of a blank, which is the same stack with a layer of HfO₂, less this stack's. The learned potential is poor for open 4f shells, so it melted Y in place of Eu, and only the DFT relaxation tells the two apart. There Eu is trivalent, with its 4f electrons held in the core, so their levels are left out of the gap. Our DFT code has no PAW file of Eu, Gd or Yb with 4f in the core, so VASP calculated these cells. The undoped ones are our DFT code's.", "check_against_measurements": "This method missed its check: for six elements, differences between mean shifts were 0.32 V off, where 0.25 was allowed and predicting no change gives 0.44. That supports a large change's direction, and not its size. The other quantities are unchecked. No measured shift was compared for Eu. No measured shift was compared for Li.", "limits": "There is no silicon channel, gate metal or fixed charge, and the layer was put at the interface by hand. The potentials have no explicit long-range electrostatics. PET-MAD's energies favour large dipoles more than r²SCAN's do, so it probably exaggerates differences between layers. The slab's free faces can set its gap. The melt's height is fixed by an assumed volume for each oxide, which the added thickness mostly repeats.", "note": "This is one small glass. Its step scatters from glass to glass by 0.6 to 1.2 V, depending on the layer, so only the mean of many is a prediction. A state's shares are of its weight inside VASP's PAW spheres, and another division would give other shares.", "zero_of_the_shifts": "The blank only adds HfO₂ to HfO₂, which should shift nothing, yet its vacuum step lies 0.26 ± 0.05 V from that of the stack with no layer, for an unknown cause. So the zero of these shifts is unsure by about that much, and those from the blank were mostly more negative than the measured ones.", "threshold_shift_of_all_cells_V": {"mean": -0.708, "standard_error": 0.075, "cells": 128, "mean_from_the_stack_with_no_layer": -0.443}, "r2SCAN": {"vacuum_step_hafnia_less_silica_eV": -0.965, "slab_gap_eV": 4.567, "highest_filled_state_shares": {"O": 0.95, "Si": 0.0, "Hf": 0.05, "Li": 0.0, "Eu": 0.0}, "lowest_empty_state_shares": {"O": 0.15, "Si": 0.0, "Hf": 0.85, "Li": 0.0, "Eu": 0.0}, "threshold_shift_V": 0.014, "largest_force_left_eV_per_angstrom": 0.083, "dopants": {"Eu": {"effective_coordination_number": 4.58, "oxygen_bond_angstrom": 2.269, "share_of_its_oxygens_on_Si": 0.5, "share_of_its_oxygens_on_Hf": 0.7}, "Li": {"effective_coordination_number": 3.17, "oxygen_bond_angstrom": 1.916, "share_of_its_oxygens_on_Si": 0.47, "share_of_its_oxygens_on_Hf": 0.65}}, "Si_O_Si_bridges": 44, "oxygens_on_one_Si": 8, "O_O_bonds": 0}, "structure_from_the_learned_potentials": {"cell_angstrom": [10.5, 10.5, 28.0], "elements": "O O O O Si O O Si O O O Si O O Si O O Si O O O O O O O O O O Si O Si O Si O O Si O Si O O O O Si O Si O O Si O O Si Si Si O O Si O O O O O Si Si O Si Si O Si Si Si O O O O O O O O O O Hf Hf Hf Hf Hf O Hf O O Hf Hf O O O O O O O O Hf O O O Hf Hf O Hf O O Hf Hf O Hf O O Hf O O O O O O Hf O O Hf Hf Hf O O Hf Hf Hf O Hf O O O O O O O O O O Li O Li Li Li O Li O Eu Li Eu O O", "tags": "01000010101100001000110010110110011101110110101010101000111111100011011021212121222121112212122222112212122111122221211112211211211122221111122111111111111111", "positions_angstrom": [[1.927, 1.31, 7.788], [7.885, 7.332, 11.561], [3.949, 4.829, 6.017], [0.362, 1.265, 5.667], [1.901, 1.433, 6.155], [4.692, 8.739, 5.533], [6.898, 5.336, 12.878], [2.369, 4.428, 6.147], [1.207, 1.069, 12.798], [0.579, 6.617, 7.591], [0.53, 6.126, 12.037], [6.445, 4.054, 13.775], [9.398, 4.539, 7.368], [5.057, 4.369, 8.218], [8.849, 8.543, 6.213], [2.846, 0.21, 5.641], [0.958, 8.61, 12.516], [0.757, 1.27, 8.905], [10.086, 7.746, 5.492], [2.122, 8.178, 6.012], [1.146, 7.996, 16.452], [8.843, 4.798, 11.403], [7.41, 8.107, 5.58], [7.438, 3.297, 8.593], [5.373, 3.123, 10.458], [5.612, 6.641, 6.827], [4.794, 8.002, 9.824], [2.433, 7.36, 10.686], [5.364, 5.053, 6.787], [0.494, 3.575, 12.167], [4.613, 2.693, 11.811], [6.166, 9.104, 7.651], [8.04, 3.655, 7.116], [2.994, 2.756, 11.737], [0.268, 4.837, 9.695], [9.737, 8.899, 9.183], [9.86, 1.13, 8.1], [0.958, 0.923, 14.511], [5.098, 1.179, 12.118], [0.991, 2.021, 10.257], [2.357, 2.89, 5.594], [8.528, 9.73, 12.722], [7.546, 5.766, 11.466], [6.804, 4.389, 6.306], [1.444, 2.299, 11.785], [1.598, 4.3, 7.603], [3.722, 9.49, 11.654], [5.981, 8.136, 6.343], [6.306, 9.41, 11.655], [1.528, 5.65, 5.392], [5.07, 10.323, 11.255], [9.491, 1.085, 6.513], [6.162, 4.021, 9.367], [8.904, 10.156, 6.061], [3.611, 9.394, 7.839], [0.962, 7.053, 6.074], [5.026, 3.559, 13.099], [10.381, 7.695, 10.09], [8.45, 9.425, 10.054], [0.489, 10.021, 9.245], [6.66, 5.355, 10.166], [7.85, 8.972, 11.495], [3.878, 7.857, 11.216], [8.875, 8.168, 7.787], [4.966, 9.235, 8.73], [0.256, 5.11, 8.106], [4.377, 7.105, 12.538], [10.431, 4.849, 11.272], [3.306, 9.262, 6.24], [0.953, 7.57, 11.33], [5.117, 0.08, 9.65], [8.444, 2.309, 6.293], [2.565, 6.748, 22.546], [2.566, 0.231, 18.964], [2.561, 1.499, 22.548], [6.161, 0.608, 18.718], [6.062, 9.188, 22.604], [9.513, 0.377, 19.021], [4.31, 1.538, 20.594], [2.161, 10.388, 14.906], [9.563, 5.377, 21.074], [4.313, 2.791, 22.178], [0.814, 8.04, 22.176], [9.392, 4.507, 17.203], [7.812, 8.041, 22.176], [8.048, 0.412, 16.662], [0.958, 6.943, 18.461], [4.284, 8.295, 16.351], [7.812, 1.541, 20.593], [0.813, 2.79, 22.177], [0.851, 1.439, 18.502], [2.563, 9.189, 22.608], [0.751, 5.524, 17.023], [0.814, 4.262, 20.788], [0.809, 1.54, 20.592], [2.563, 3.94, 22.606], [9.561, 6.745, 22.546], [7.81, 6.79, 20.591], [4.307, 5.752, 16.902], [2.593, 9.569, 16.849], [6.061, 6.747, 22.546], [9.563, 3.936, 22.599], [0.744, 10.497, 17.112], [2.565, 0.127, 21.079], [9.647, 9.241, 16.524], [6.062, 1.498, 22.548], [6.062, 5.377, 21.075], [7.802, 5.856, 16.953], [7.713, 8.413, 16.753], [7.79, 7.192, 18.468], [4.12, 1.586, 18.477], [7.812, 9.514, 20.788], [6.063, 0.127, 21.078], [9.563, 9.185, 22.599], [6.063, 3.939, 22.603], [8.009, 1.532, 18.345], [4.31, 6.788, 20.589], [9.698, 8.105, 18.282], [10.008, 0.157, 14.748], [2.385, 2.638, 18.116], [6.077, 5.667, 18.927], [4.312, 4.262, 20.789], [4.312, 8.039, 22.176], [5.953, 8.221, 18.512], [5.906, 4.866, 15.09], [7.813, 2.791, 22.177], [6.008, 9.655, 16.841], [6.042, 4.619, 17.155], [4.313, 9.512, 20.789], [2.593, 5.701, 19.009], [0.574, 6.43, 15.182], [4.267, 7.041, 18.437], [9.564, 0.127, 21.076], [0.816, 9.513, 20.79], [2.563, 5.376, 21.076], [7.812, 4.263, 20.787], [4.902, 3.161, 17.668], [2.604, 8.202, 18.479], [9.681, 4.957, 15.181], [0.908, 2.459, 14.952], [7.609, 3.3, 17.381], [9.563, 1.495, 22.549], [0.812, 6.788, 20.592], [9.503, 5.613, 18.936], [9.906, 2.742, 18.013], [2.965, 4.357, 17.744], [6.18, 9.952, 14.935], [10.031, 9.084, 13.516], [9.837, 3.43, 14.131], [2.123, 3.814, 14.63], [7.497, 2.854, 13.966], [2.29, 9.81, 12.922], [9.615, 7.884, 14.983], [4.266, 6.595, 14.716], [8.049, 6.936, 15.379], [7.764, 0.619, 14.273], [4.231, 0.31, 16.943], [2.325, 5.732, 14.567]]}, "structure_after_r2SCAN": {"cell_angstrom": [10.5, 10.5, 28.0], "elements": "O O O O Si O O Si O O O Si O O Si O O Si O O O O O O O O O O Si O Si O Si O O Si O Si O O O O Si O Si O O Si O O Si Si Si O O Si O O O O O Si Si O Si Si O Si Si Si O O O O O O O O O O Hf Hf Hf Hf Hf O Hf O O Hf Hf O O O O O O O O Hf O O O Hf Hf O Hf O O Hf Hf O Hf O O Hf O O O O O O Hf O O Hf Hf Hf O O Hf Hf Hf O Hf O O O O O O O O O O Li O Li Li Li O Li O Eu Li Eu O O", "tags": "01000010101100001000110010110110011101110110101010101000111111100011011021212121222121112212122222112212122111122221211112211211211122221111122111111111111111", "positions_angstrom": [[1.927, 1.31, 7.788], [7.74, 7.534, 11.453], [3.949, 4.829, 6.017], [0.362, 1.265, 5.667], [1.901, 1.433, 6.155], [4.692, 8.739, 5.533], [6.707, 5.487, 12.666], [2.369, 4.428, 6.147], [1.343, 1.231, 12.669], [0.579, 6.617, 7.591], [0.579, 6.178, 12.029], [6.417, 4.248, 13.666], [9.398, 4.539, 7.368], [5.057, 4.369, 8.218], [8.849, 8.543, 6.213], [2.846, 0.21, 5.641], [1.108, 8.572, 12.627], [0.757, 1.27, 8.905], [10.086, 7.746, 5.492], [2.122, 8.178, 6.012], [1.279, 8.424, 16.266], [8.798, 5.056, 11.389], [7.41, 8.107, 5.58], [7.438, 3.297, 8.593], [5.463, 3.28, 10.534], [5.612, 6.641, 6.827], [4.841, 8.008, 9.792], [2.422, 7.43, 10.604], [5.364, 5.053, 6.787], [0.356, 3.64, 12.086], [4.538, 2.884, 11.794], [6.166, 9.104, 7.651], [8.04, 3.655, 7.116], [2.945, 3.122, 11.592], [0.243, 4.902, 9.691], [9.723, 8.949, 9.174], [9.86, 1.13, 8.1], [1.108, 1.184, 14.377], [4.796, 1.312, 12.018], [1.002, 2.115, 10.19], [2.357, 2.89, 5.594], [8.668, 9.883, 12.547], [7.46, 5.963, 11.338], [6.804, 4.389, 6.306], [1.457, 2.502, 11.691], [1.598, 4.3, 7.603], [3.72, 9.524, 11.571], [5.981, 8.136, 6.343], [6.35, 9.746, 11.67], [1.528, 5.65, 5.392], [5.007, 10.457, 11.204], [9.491, 1.085, 6.513], [6.194, 4.09, 9.348], [8.904, 10.156, 6.061], [3.611, 9.394, 7.839], [0.962, 7.053, 6.074], [4.982, 3.626, 13.144], [10.339, 7.804, 10.181], [8.406, 9.554, 9.926], [0.507, 10.044, 9.256], [6.711, 5.503, 9.972], [7.838, 9.165, 11.399], [3.877, 7.905, 11.132], [8.875, 8.168, 7.787], [4.966, 9.235, 8.73], [0.256, 5.11, 8.106], [4.448, 7.16, 12.398], [10.37, 4.967, 11.251], [3.306, 9.262, 6.24], [0.99, 7.626, 11.348], [5.087, 0.12, 9.592], [8.444, 2.309, 6.293], [2.712, 7.241, 22.321], [2.704, 0.705, 18.761], [2.708, 1.992, 22.324], [6.306, 1.04, 18.517], [6.21, 9.681, 22.38], [9.67, 0.85, 18.8], [4.457, 2.031, 20.37], [2.324, 10.66, 14.752], [9.71, 5.87, 20.85], [4.46, 3.285, 21.954], [0.961, 8.533, 21.952], [9.522, 4.952, 16.988], [7.959, 8.534, 21.951], [8.151, 0.852, 16.464], [1.098, 7.38, 18.248], [4.405, 8.688, 16.299], [7.959, 2.034, 20.369], [0.96, 3.283, 21.952], [0.998, 1.905, 18.269], [2.711, 9.682, 22.383], [0.831, 5.983, 16.818], [0.962, 4.755, 20.564], [0.956, 2.033, 20.368], [2.71, 4.433, 22.381], [9.709, 7.238, 22.322], [7.957, 7.284, 20.367], [4.481, 6.133, 16.788], [2.738, 9.982, 16.71], [6.208, 7.24, 22.322], [9.71, 4.429, 22.375], [0.896, 10.935, 16.918], [2.712, 0.62, 20.855], [9.82, 9.63, 16.376], [6.21, 1.992, 22.324], [6.21, 5.87, 20.851], [7.928, 6.297, 16.726], [7.881, 8.873, 16.633], [7.946, 7.617, 18.279], [4.272, 2.005, 18.262], [7.96, 10.007, 20.564], [6.21, 0.62, 20.854], [9.711, 9.678, 22.375], [6.211, 4.432, 22.378], [8.16, 1.975, 18.127], [4.458, 7.282, 20.365], [9.86, 8.535, 18.128], [10.156, 0.425, 14.586], [2.557, 3.034, 17.749], [6.267, 6.156, 18.741], [4.46, 4.755, 20.564], [4.46, 8.532, 21.952], [6.103, 8.67, 18.337], [5.978, 5.089, 14.989], [7.96, 3.285, 21.952], [6.153, 10.075, 16.732], [6.218, 5.036, 17.036], [4.46, 10.005, 20.565], [2.732, 6.154, 18.797], [0.682, 6.828, 14.954], [4.405, 7.509, 18.239], [9.712, 0.62, 20.852], [0.964, 10.006, 20.565], [2.71, 5.87, 20.851], [7.96, 4.756, 20.563], [5.102, 3.673, 17.795], [2.721, 8.649, 18.324], [9.869, 5.289, 14.971], [1.051, 2.722, 14.786], [7.761, 3.729, 17.184], [9.71, 1.988, 22.324], [0.959, 7.281, 20.367], [9.617, 6.054, 18.726], [10.057, 3.195, 17.787], [3.307, 4.748, 17.707], [6.288, 10.188, 14.8], [10.153, 9.36, 13.397], [9.988, 3.702, 14.0], [2.195, 4.159, 14.945], [7.549, 3.121, 13.794], [2.367, 9.966, 12.864], [9.7, 8.248, 14.877], [4.397, 6.93, 14.614], [8.081, 7.5, 15.254], [7.867, 0.882, 14.067], [4.385, 0.737, 16.734], [2.444, 6.06, 14.5]]}, "run_times": ["melt and quench of 2 cells with the learned potential PET-MAD, 64 runs (158 atoms): 2,385 to 8,023 s each on 4 vCPUs (AMD EPYC, Intel Xeon).", "r²SCAN relaxation in VASP, 128 runs (158 atoms): 841 to 3,343 s each on 16 vCPUs (AMD EPYC, Intel Xeon).", "HSE06 single point in VASP, 4 runs (158 atoms): 1,158 to 1,667 s each on 16 vCPUs (AMD EPYC, Intel Xeon)."]}